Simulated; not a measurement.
{"formula": "CaCuSF", "space_group": "P4/nmm", "property": "point defect", "of": {"defect": "S vacancy"}, "method": {"name": "DD-RSH-CAM supercell at one k-point, with the atoms held where r²SCAN left them after a search in PBEsol, and corrected for its size", "program": "VASP 6.6.1, with our DFT code for the band gap and the permittivities, and pydefect 0.10.1 for the correction", "known_error": "Seven anion vacancies' levels were 0.2 eV from measured ones on average."}, "notes": ["Charges from +2 to −2 were calculated, in a supercell of 64 atoms whose images lie 10.7 Å apart. There, at one mean-value k-point, away from Γ, VASP relaxed twelve defect structures with PBEsol, and then, with r²SCAN, the best at each charge that the defect held. A relaxation stops, often at its first step in the second functional, once it is predicted to gain under 4 meV more in the first or 8 meV in the second, and that gain is counted. One that runs out of steps may have up to 50 meV left. The size correction (after Kumagai and Oba) uses a static permittivity of 12.2 to 14.8 by axis.", "Only the nearest neighbours are listed, so longer bonds may be left out.", "The remaining notes are on the crystal's structure and ground state.", "r²SCAN puts Cu's and Ag's filled d levels too high, so such a compound's gap is typically 0.6 to 1.1 eV too narrow, and can close."], "caution": "Some of these results are doubtful; see the notes after them.", "structure": {"origin_choice": 2, "cell": {"a": 3.784, "c": 8.382}, "sites": [["Ca", "2c", 0.25, 0.25, 0.3402], ["Cu", "2a", 0.75, 0.25, 0], ["S", "2c", 0.25, 0.25, 0.8247], ["F", "2b", 0.75, 0.25, 0.5]], "relaxed_in": "r²SCAN", "starting_structure": "a calculated one, made by putting other elements into a structure from the Materials Project or the Crystallography Open Database and relaxing it with the learned potential PET-OMat"}, "values": {"host_band_gap_eV": 3.82, "stable_charges": [2, 1, 0, -1, -2], "transition_levels": [{"charges": "+2/+1", "above_valence_band_eV": 1.05, "below_conduction_band_eV": 2.77}, {"charges": "+1/0", "above_valence_band_eV": 1.16, "below_conduction_band_eV": 2.66}, {"charges": "0/-1", "above_valence_band_eV": 3.54, "below_conduction_band_eV": 0.28}, {"charges": "-1/-2", "above_valence_band_eV": 3.58, "below_conduction_band_eV": 0.24}]}, "ground_state": {"method": "r²SCAN", "program": "our DFT code", "energy_above_hull_meV_per_atom": 3, "magnetic_order": "none"}, "notes_on_the_results": {"notes": ["VASP then ran DD-RSH-CAM on five of the defect's structures and on the perfect cell, with the atoms held. Those are the states that were stable in r²SCAN or might become so, and the hybrid hasn't tested any other charge. The valence-band top is the perfect cell's highest level, moved by r²SCAN's step from its k-point to the true top, and the gap of 3.8 eV is DD-RSH-CAM's by our DFT code. DD-RSH-CAM's share of exact exchange falls from 100% at short range to 20% at long range, which is the inverse of the crystal's electronic permittivity, and is half way between at 0.3 Å. In our tests DD-RSH-CAM gives Cu₂O its measured gap, but makes those of CuCl, CuBr and CuI 0.5 to 0.8 eV too wide.", "As the Fermi level rises through the gap, the defect's charge goes from +2 to +1, then 0, then −1, then −2. (+2/+1) lies 1.05 eV above the valence-band top and 2.77 eV below the conduction-band bottom. (+1/0) lies 1.16 eV above the valence-band top and 2.66 eV below the conduction-band bottom. (0/−1) lies 3.54 eV above the valence-band top and 0.28 eV below the conduction-band bottom. (−1/−2) lies 3.58 eV above the valence-band top and 0.24 eV below the conduction-band bottom.", "Counting from the valence-band top, the study from r²SCAN's energies, in HSE06's gap of 2.9 eV, has (+2/0) at 0.53 eV; (0/−1) at 2.70 eV; (−1/−2) at 2.76 eV. That puts (+2/0) 2.37 eV, (0/−1) 0.19 eV and (−1/−2) 0.14 eV below HSE06's conduction-band bottom. Not all of that study's levels are settled.", "At a charge of +2, its 4 nearest Cu (at first 2.40 Å away) move about 0.3 Å outwards. At a charge of +1, with one unpaired electron, its 4 nearest Cu (at first 2.40 Å away) move about 0.1 Å inwards. At a charge of 0, its 4 nearest Cu (at first 2.40 Å away) move about 0.25 Å inwards. At a charge of −1, with one unpaired electron and 54% of the atoms' spin on four Cu, its 4 nearest Cu (at first 2.40 Å away) move by up to 0.9 Å inwards. At a charge of −2, one Cu atom nearby moves 1.1 Å towards the site, and then has 3 Cu at 2.38 Å, 1 S at 2.49 Å and 2 Ca at 2.87 Å, while one other Cu atom moves 1.1 Å towards the site.", "That near the conduction-band bottom, and at so high a charge, (−1/−2) may not lie in the gap at all, given the error of the correction for the cell's size.", "The charges +1 and −1 are stable by 0.05 eV at most, which is within this method's error, so they may not all be stable."]}, "run_times": {"this_property": ["Our DFT code, r²SCAN DFPT permittivity and Born charges with their ground state (8 atoms, 128 k-points, further k-points of its own for the field's response): 44 s on 4 vCPUs (AMD EPYC).", "Our DFT code, RPA@r²SCAN dielectric matrix at one q-point with its ground state (8 atoms, 4 k-points, 1,077 empty bands, 150 eV screening cutoff): 12 s on 16 vCPUs (AMD EPYC).", "Our DFT code, DD-RSH-CAM single point (8 atoms, 72 k-points): 24 s on 16 vCPUs (AMD EPYC).", "Our DFT code, r²SCAN single point (8 atoms, 72 k-points): 7 s on 4 vCPUs (AMD EPYC).", "Our DFT code, HSE06 single point (8 atoms, 72 k-points): 14 s on 16 vCPUs (AMD EPYC).", "Our DFT code, r²SCAN single point with band energies (8 atoms, 144 k-points, bands at 4 k-points): 9 s on 4 vCPUs (AMD EPYC).", "Our DFT code, r²SCAN DFPT Γ-point phonons, permittivity and Born charges with their ground state (8 atoms, 128 k-points, further k-points of its own for the field's response): 27 s on 16 vCPUs (AMD EPYC).", "pydefect, finite-size charge corrections, 17 runs: 2 to 4 s each on 4 vCPUs (AMD EPYC), summing to 38 s.", "Its runs, timed or not, include those on the perfect crystal, and the semilocal search for the defect's structures."]}}